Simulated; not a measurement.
{"formula": "HfZrSnC", "space_group": "P-3m1", "property": "electric field gradients and quadrupole couplings", "method": {"name": "r²SCAN", "program": "dft", "known_error": "In our tests on 74 crystals, 83 quadrupole couplings of various elements lay typically 10% from the measured ones, and within 25% four times in five, though small ones can be far off."}, "notes": ["The gradients are for atoms at rest. Vzz is the tensor's principal value of largest size. A coupling is the size of eQVzz/h, for the isotope's tabulated quadrupole moment Q (Stone, IAEA, INDC(NDS)-0833, 2021). A site's number counts its element's sites in the structure's order.", "Spin–orbit coupling is left out, which can move the gradients at and beside Hf and Sn. In our tests it moved some heavy elements' by next to nothing, and Bi's in Bi₂Se₃ by over half."], "caution": "Some of these results are doubtful; see the notes after them.", "values": {"sites": {"Hf": {"Vzz_1e21_V_per_m2": 8.67, "asymmetry": 0.0, "Vzz_axis": "along c", "isotope": "177Hf", "quadrupole_coupling_size_MHz": 707, "highest_NQR_line_MHz": 151}, "Zr": {"Vzz_1e21_V_per_m2": 3.7, "asymmetry": 0.0, "isotope": "91Zr", "quadrupole_coupling_size_MHz": 15.7, "highest_NQR_line_MHz": 4.72}, "Sn": {"Vzz_1e21_V_per_m2": -29.8, "asymmetry": 0.0}, "C1": {"Vzz_1e21_V_per_m2": 0.1, "asymmetry": 0.0}, "C2": {"Vzz_1e21_V_per_m2": 0.19, "asymmetry": 0.0}}}, "structure": {"cell": {"a": 3.35, "c": 14.562}, "sites": [["Hf", "2d", "1/3", "2/3", 0.0838], ["Zr", "2d", "1/3", "2/3", 0.4136], ["Sn", "2d", "1/3", "2/3", 0.7526], ["C", "1a", 0, 0, 0], ["C", "1b", 0, 0, 0.5]], "relaxed_in": "r²SCAN", "starting_structure": "a calculated one from the Open Quantum Materials Database"}, "ground_state": {"method": "r²SCAN", "program": "dft", "energy_above_hull_meV_per_atom": 10, "magnetic_order": "none"}, "notes_on_the_results": {"notes": ["At Zr, Sn, C1 and C2, a coarser mesh of k-points may change the gradient by up to a quarter, or by 0.04 × 10²¹ V/m² where it is small."]}, "run_times": {"this_property": ["r²SCAN single point with electric field gradients, 2 runs (8 atoms): 9 s (3,042 k-points) and 9 s (1,805 k-points) on 16 vCPUs (AMD EPYC)."]}}